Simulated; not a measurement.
{"formula": "SrYPt2Ga2", "space_group": "P-3m1", "property": "orbital make-up of the electronic states", "method": {"name": "r²SCAN, with Löwdin's projections of the states", "program": "our DFT code", "known_error": "In our tests on 61 crystals, our DFT code and VASP agreed within 0.05 eV on a centre and 1 point on a share nine times in ten, but another choice of orbitals often changes a share by 10 to 60% of itself, and typically moves a centre by 0.1 eV, or by 0.3 for an early metal's d and 0.7 for a metal's p."}, "notes": ["Our DFT code projects the states on free atoms' orbitals, made orthogonal by Löwdin's method, and our own script averages over energy, so counts and shares are approximate.", "A shell's centre is the mean energy of the middle 80% of its filled states, over all its element's atoms, and its marks are the means around their 10% and 90% points. Its count includes its share of the bonds, so a formally empty shell has one too.", "Energies are from the Fermi level, and states are counted down to −12 eV, or −17 for Y 4d, Ga 4s and Ga 4p. A shell may have gaps between its marks, so its centre is a mean and needn't be a level. Weight in a distant band can pull a mark far out, and the centre too.", "Densities of states are of both spins, and are converged to about 5%, except beside narrow peaks and in dips. Those at the Fermi level are averaged over about 0.1 eV, so beside a steep edge they take in its tail.", "The rest of the states lies in shells that aren't named, such as most elements' outer s, or in no orbital, as between the atoms. Most metals' empty p shells aren't projected on, so their neighbours' counts and shares take in part of that weight.", "The empty d shell of Sr is projected on for the shares, and not for the counts.", "The d shells of Sr and Y are wide enough to take in part of the neighbours' states, so their weight in the filled states and at the Fermi level can be too high.", "These states are calculated without spin–orbit coupling, which would split Pt 5d."], "values": {"filled_shells": {"Y 4d": {"electrons_per_atom": 2.1, "centre_eV": -3.06, "lower_mark_eV": -6.8, "upper_mark_eV": -0.4}, "Pt 5d": {"electrons_per_atom": 9.1, "centre_eV": -3.37, "lower_mark_eV": -4.5, "upper_mark_eV": -2.4}, "Ga 4s": {"electrons_per_atom": 1.3, "centre_eV": -6.54, "lower_mark_eV": -8.1, "upper_mark_eV": -1.8}, "Ga 4p": {"electrons_per_atom": 2.4, "centre_eV": -2.64, "lower_mark_eV": -4.9, "upper_mark_eV": -0.3}}, "states_at_the_fermi_level_per_eV_per_atom": 0.53, "mean_states_per_eV_per_atom_in_ranges_from_the_fermi_level": {"−1.5 to 0 eV": 0.43, "−0.3 to 0 eV": 0.48, "0 to 0.3 eV": 0.58, "0 to 1.5 eV": 0.5}, "shares_at_the_fermi_level_percent": {"Ga 4p": 48, "Y 4d": 16, "Pt 5d": 14, "Sr 4d": 11, "Ga 4s": 2, "the rest": 9}, "states_at_the_fermi_level_per_eV_per_atom_of_its_element": {"Sr 4d": 0.35, "Y 4d": 0.5, "Pt 5d": 0.23, "Ga 4s": 0.032, "Ga 4p": 0.76}}, "structure": {"cell": {"a": 4.412, "c": 7.818}, "sites": [["Sr", "1a", 0, 0, 0], ["Y", "1b", 0, 0, 0.5], ["Pt", "2d", "1/3", "2/3", 0.2924], ["Ga", "2d", "1/3", "2/3", 0.7179]], "relaxed_in": "r²SCAN", "starting_structure": "a calculated one from the Alexandria database"}, "ground_state": {"method": "r²SCAN", "program": "our DFT code", "energy_above_hull_meV_per_atom": 16, "magnetic_order": "none"}, "notes_on_the_results": {"notes": ["Within 1.5 eV of the Fermi level the density of states, per eV and atom and averaged over about 0.1 eV, is highest (0.66) at −0.70 eV. Within 1.5 eV of the Fermi level it is lowest (0.21) at the lower end of that range."]}, "run_times": {"this_property": ["Our DFT code, r²SCAN single point with density of states, 2 runs (6 atoms, 405 k-points, 2,601-point k-mesh for the density of states): 13 s each on 16 vCPUs (AMD EPYC).", "Of these, the runs added for the analysis of the shells (methods run: r²SCAN) used 3.5 vCPU-minutes.", "Of these, the runs added for the analysis of the Fermi level (methods run: r²SCAN) used 3.5 vCPU-minutes.", "A calculation may also rest on runs that weren't added for it."]}}